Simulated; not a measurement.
{"material": "YRh₅ on Si(001)", "family": "metallic compounds on silicon and germanium", "design": {"semiconductor": "Si", "face": "(001)", "contact": "YRh5"}, "name": "YRh₅ on Si(001)", "semiconductor": "Si", "semiconductor_face": "(001)", "contact": "YRh5", "contact_structure": "relaxed from COD 1523668", "contact_space_group": "P6/mmm", "spin": "none, so any magnetic order is left out", "terminating_element": null, "segregated_element": null, "method": "Periodic cells of alternating semiconductor and contact, each with two interfaces and its own orientation of the contact, which takes the strain. The learned potential PET-MAD chose each cell's endings and arrangement. Our DFT code then relaxed all but the semiconductor's middle in r²SCAN (PAW, 480 eV). A barrier joins r²SCAN's Fermi level to the bulk's HSE06 band edges through the electrostatic potential in that middle, with spin–orbit coupling in the valence edge. It and the interface energy are means of the cell's two interfaces. The interface energy is against the bulk semiconductor and the strained contact, whose strain energy is the learned potential's, at the chemical potentials given, which are in the middle of any range that is left free, and against the pure element for any added atoms. That with no reservoir has each cell at the potentials that favour it least, of those that the two crystals allow. A relaxation has settled once its forces are under 0.12 eV/Å and the next step promises under 0.03 eV, or once they are under 0.35 eV/Å and two steps have gained under 0.03 eV.", "check_against_measurements": {"summary": "This method failed its comparison with measurements on such contacts. Against published barriers of 12 compound contacts on Si and Ge, half of them sputtered nitrides and most with one reading, it was 0.30 eV off (root mean square). The difference between two contacts was 0.36 eV off, which is worse than the 0.26 eV of predicting none, and had the right sign in only 7 of 18 pairs that differ by 0.2 eV or more. Three of the nitrides, including the worst miss, had an amorphous layer at the interface, which the calculation lacks, but it fails without them too. SiGe and interface energies are unchecked. So these values are this method's, and aren't known to be a real contact's.", "properties": {}}, "notes": ["every interface is clean and at 0 K; the search lets the outer 3 to 4 Å of each crystal mix, which for a reactive metal can take up most or all of the contact, as that may be only 11 Å thick", "the search is short and can miss the lowest arrangement, and the barriers have no image lowering or band bending", "the k-mesh is shifted to leave out the zone's centre, so states at a band's very edge aren't sampled; a negative barrier means that the Fermi level lies in the band, and its size is rough", "VASP supplied the band edges' small steps from the k-mesh to the true extrema, and the spin–orbit shift"], "caution": "Some of these results are doubtful; see the notes after them.", "electron_barrier_eV": 0.59, "hole_barrier_eV": 0.53, "hse06_band_gap_eV": 1.12, "interface_energy_J_per_m2": -2.96, "interface_energy_with_no_reservoir_J_per_m2": -2.9, "values_are": "means over the cells", "cells_without_a_result": 0, "barrier_standard_error_eV": 0.07, "barrier_standard_error_is": "from the 0.14 eV by which such a contact's cells usually scatter", "chemical_potentials_against_the_elements_eV": {"Si": 0.0, "Y": -0.98, "Rh": -0.2}, "cells": [{"contact_face": "(10-10)", "contact_strains_percent": [4.2, -4.2], "area_angstrom2": 88.8, "formula": "Rh74Si106Y15", "electron_barrier_eV": 0.61, "hole_barrier_eV": 0.51, "interface_energy_J_per_m2": -3.03, "rough_electron_barriers_at_the_semiconductors_upper_and_lower_faces_from_the_field_in_its_middle_eV": [0.51, 0.71], "depth_of_the_deepest_atom_whose_bonding_differs_from_the_bulks_angstrom": 5.5, "k_mesh": [4, 4, 1], "largest_force_eV_per_angstrom": 0.061, "relaxation_settled": true, "thickest_mixed_layer_angstrom": 5.8, "contact_atoms": 89, "contact_atoms_over_3.6_angstrom_from_the_semiconductors": 35, "structure_from_the_learned_potential": {"lattice_angstrom": [[3.846, 7.693, 0.0], [-7.693, 7.693, 0.0], [-1.419, -3.386, 38.571]], "species": ["Y", "Y", "Y", "Y", "Rh", "Rh", "Rh", "Rh", "Si", "Rh", "Si", "Si", "Si", "Rh", "Si", "Rh", "Si", "Si", "Rh", "Rh", "Rh", "Rh", "Rh", "Si", "Si", "Rh", "Si", "Rh", "Rh", "Si", "Rh", "Rh", "Y", "Si", "Rh", "Si", "Rh", "Si", "Si", "Si", "Si", "Si", "Si", "Si", "Si", "Si", "Si", "Si", "Si", "Si", "Si", "Si", "Si", "Si", "Si", "Si", "Si", "Si", "Si", "Si", "Si", "Si", "Si", "Si", "Si", "Si", "Si", "Si", "Si", "Si", "Si", "Si", "Si", "Si", "Si", "Si", "Si", "Si", "Si", "Si", "Si", "Si", "Si", "Si", "Si", "Si", "Si", "Si", "Si", "Si", "Si", "Si", "Si", "Si", "Si", "Si", "Si", "Si", "Si", "Si", "Si", "Si", "Si", "Si", "Si", "Si", "Si", "Si", "Si", "Si", "Si", "Si", "Si", "Si", "Rh", "Si", "Si", "Si", "Si", "Si", "Rh", "Y", "Y", "Si", "Si", "Rh", "Si", "Rh", "Si", "Rh", "Si", "Rh", "Rh", "Rh", "Rh", "Si", "Rh", "Rh", "Rh", "Rh", "Si", "Rh", "Si", "Si", "Si", "Si", "Y", "Rh", "Rh", "Rh", "Rh", "Rh", "Y", "Y", "Y", "Rh", "Rh", "Rh", "Rh", "Rh", "Rh", "Rh", "Rh", "Rh", "Rh", "Rh", "Rh", "Rh", "Rh", "Rh", "Rh", "Y", "Y", "Y", "Y", "Rh", "Rh", "Rh", "Rh", "Rh", "Rh", "Rh", "Rh", "Rh", "Rh", "Rh", "Rh", "Rh", "Rh", "Rh", "Rh", "Rh", "Rh", "Rh", "Rh"], "cartesian_positions_angstrom": [[0.528, 5.238, -16.197], [2.008, 9.003, -16.208], [-4.284, 7.274, -15.838], [-2.71, 10.878, -15.81], [-1.062, 8.19, -15.746], [-4.038, 13.809, -15.856], [-5.696, 10.032, -15.665], [-3.417, 4.068, -15.336], [-6.931, 8.144, -14.943], [-1.721, 5.934, -14.144], [2.447, 6.84, -14.02], [-2.23, 8.337, -13.783], [-4.865, 4.998, -13.774], [-5.165, 12.232, -13.767], [-2.594, 2.709, -13.533], [0.436, 7.911, -13.55], [1.195, 2.623, -13.551], [0.349, 5.523, -13.341], [-0.714, 1.296, -13.284], [-2.898, 14.141, -13.222], [-4.096, 9.729, -13.13], [-1.062, 10.258, -12.909], [-3.905, 6.939, -12.715], [-3.024, 11.775, -12.601], [-2.866, 4.945, -12.113], [-0.855, 3.901, -12.08], [-5.243, 11.496, -11.433], [1.4, 5.991, -11.368], [-6.412, 9.384, -11.308], [3.336, 7.609, -11.326], [1.335, 9.226, -11.197], [-1.184, 12.415, -11.151], [-1.197, 7.513, -11.131], [-4.292, 8.422, -11.006], [-3.779, 13.21, -10.53], [-0.572, 10.33, -10.464], [-3.247, 10.335, -10.43], [-0.431, 2.597, -10.065], [-3.8, 6.327, -10.038], [-0.126, 4.972, -9.902], [-5.361, 9.661, -9.064], [-2.06, 13.37, -8.963], [2.16, 5.738, -8.959], [1.598, 9.564, -8.846], [-1.955, 5.792, -8.69], [-1.933, 9.678, -8.627], [-5.688, 7.702, -7.662], [-5.777, 11.512, -7.59], [1.947, 7.644, -7.53], [-2.07, 3.784, -7.465], [-1.952, 11.615, -7.372], [-1.847, 7.708, -7.376], [3.913, 7.715, -6.195], [-0.029, 3.826, -6.19], [0.085, 7.683, -6.086], [-0.051, 11.554, -6.044], [-3.859, 7.686, -6.143], [-3.912, 11.543, -6.108], [0.0, 1.923, -4.76], [0.0, 5.77, -4.76], [0.0, 9.616, -4.76], [-3.846, 5.77, -4.76], [-3.846, 9.616, -4.76], [-3.846, 13.462, -4.76], [-1.923, 13.462, -3.4], [-5.77, 9.616, -3.4], [1.923, 5.77, -3.4], [1.923, 9.616, -3.4], [-1.923, 5.77, -3.4], [-1.923, 9.616, -3.4], [-5.77, 7.693, -2.04], [-5.77, 11.539, -2.04], [1.923, 7.693, -2.04], [-1.923, 3.846, -2.04], [-1.923, 7.693, -2.04], [-1.923, 11.539, -2.04], [0.0, 11.539, -0.68], [-3.846, 7.693, -0.68], [-3.846, 11.539, -0.68], [3.846, 7.693, -0.68], [0.0, 3.846, -0.68], [0.0, 7.693, -0.68], [-3.846, 5.77, 0.68], [-3.846, 9.616, 0.68], [-3.846, 13.462, 0.68], [0.0, 1.923, 0.68], [0.0, 5.77, 0.68], [0.0, 9.616, 0.68], [1.923, 9.616, 2.04], [-1.923, 5.77, 2.04], [-1.923, 9.616, 2.04], [-1.923, 13.462, 2.04], [-5.77, 9.616, 2.04], [1.923, 5.77, 2.04], [-1.923, 3.846, 3.4], [-1.923, 7.693, 3.4], [-1.923, 11.539, 3.4], [-5.77, 7.693, 3.4], [-5.77, 11.539, 3.4], [1.923, 7.693, 3.4], [3.846, 7.693, 4.76], [0.0, 3.846, 4.76], [0.0, 7.693, 4.76], [0.0, 11.539, 4.76], [-3.846, 7.693, 4.76], [-3.846, 11.539, 4.76], [-0.069, 1.831, 6.215], [-0.187, 6.225, 6.557], [-0.001, 9.625, 6.16], [-3.919, 5.772, 6.038], [-3.9, 9.63, 6.121], [-3.891, 13.449, 6.13], [-2.211, 7.189, 7.632], [-2.009, 12.398, 7.203], [0.296, 4.054, 7.187], [-1.983, 9.917, 7.427], [1.87, 9.179, 7.582], [2.018, 6.146, 7.644], [-5.784, 9.78, 7.591], [-1.93, 3.963, 8.254], [-3.781, 5.317, 8.267], [-6.607, 7.186, 8.739], [-0.238, 6.114, 9.56], [-2.103, 12.13, 9.583], [1.837, 4.026, 9.067], [-0.538, 2.494, 9.353], [-3.2, 6.794, 9.897], [-2.17, 8.858, 9.515], [1.998, 8.253, 9.897], [2.687, 5.995, 9.998], [-5.876, 9.602, 10.19], [-3.923, 11.008, 10.657], [-2.403, 4.62, 10.608], [-2.586, 13.525, 11.461], [0.121, 0.681, 11.308], [-0.341, 8.802, 10.962], [-4.481, 8.085, 11.302], [-1.039, 11.019, 11.286], [1.047, 3.885, 11.34], [1.593, 9.874, 11.595], [-4.154, 5.606, 11.894], [-1.774, 7.089, 11.863], [-2.696, 9.473, 12.136], [-0.833, 4.898, 12.411], [-4.658, 12.4, 12.524], [-6.048, 8.093, 13.01], [1.326, 7.073, 12.728], [-4.738, 10.152, 13.38], [-3.82, 14.352, 13.748], [-2.86, 4.523, 13.51], [-0.625, 9.096, 13.445], [0.89, 4.544, 13.976], [-2.005, 11.699, 14.005], [-0.672, 2.092, 13.947], [-3.454, 7.475, 14.282], [0.404, 10.464, 15.445], [-0.885, 6.482, 14.503], [-6.05, 8.395, 15.261], [-4.517, 12.335, 15.225], [0.914, 8.028, 15.474], [-1.212, 4.267, 15.771], [-6.145, 5.983, 16.123], [-3.909, 9.966, 16.011], [3.191, 7.136, 16.231], [1.266, 3.072, 16.142], [-3.572, 5.212, 16.103], [-1.558, 8.712, 16.015], [-1.238, 1.886, 16.824], [0.903, 5.652, 16.466], [-4.065, 7.603, 17.024], [-1.712, 11.238, 16.782], [-6.404, 8.507, 18.28], [-4.495, 12.325, 18.174], [-1.502, 6.515, 18.054], [0.337, 10.43, 18.554], [1.597, 7.602, 18.202], [-0.103, 3.792, 18.154], [-4.908, 5.535, 18.304], [-2.737, 9.392, 18.274], [-1.017, 1.766, 19.528], [0.77, 5.679, 19.617], [-3.812, 7.454, 19.694], [-2.234, 11.436, 19.758], [2.951, 7.053, 20.45], [1.12, 3.283, 20.41], [-3.833, 5.023, 20.636], [-1.782, 9.153, 20.76], [-6.136, 6.165, 20.436], [-4.269, 9.898, 20.356], [-1.384, 4.178, 20.426], [0.512, 8.058, 20.607], [-6.354, 8.52, 21.136], [-4.323, 12.349, 21.284], [-1.79, 6.661, 21.153], [0.375, 10.364, 21.702]]}, "structure_relaxed_in_r2scan": {"lattice_angstrom": [[3.846, 7.693, 0.0], [-7.693, 7.693, 0.0], [-1.383, -3.369, 38.591]], "species": ["Y", "Y", "Y", "Y", "Rh", "Rh", "Rh", "Rh", "Si", "Rh", "Si", "Si", "Si", "Rh", "Si", "Rh", "Si", "Si", "Rh", "Rh", "Rh", "Rh", "Rh", "Si", "Si", "Rh", "Si", "Rh", "Rh", "Si", "Rh", "Rh", "Y", "Si", "Rh", "Si", "Rh", "Si", "Si", "Si", "Si", "Si", "Si", "Si", "Si", "Si", "Si", "Si", "Si", "Si", "Si", "Si", "Si", "Si", "Si", "Si", "Si", "Si", "Si", "Si", "Si", "Si", "Si", "Si", "Si", "Si", "Si", "Si", "Si", "Si", "Si", "Si", "Si", "Si", "Si", "Si", "Si", "Si", "Si", "Si", "Si", "Si", "Si", "Si", "Si", "Si", "Si", "Si", "Si", "Si", "Si", "Si", "Si", "Si", "Si", "Si", "Si", "Si", "Si", "Si", "Si", "Si", "Si", "Si", "Si", "Si", "Si", "Si", "Si", "Si", "Si", "Si", "Si", "Si", "Rh", "Si", "Si", "Si", "Si", "Si", "Rh", "Y", "Y", "Si", "Si", "Rh", "Si", "Rh", "Si", "Rh", "Si", "Rh", "Rh", "Rh", "Rh", "Si", "Rh", "Rh", "Rh", "Rh", "Si", "Rh", "Si", "Si", "Si", "Si", "Y", "Rh", "Rh", "Rh", "Rh", "Rh", "Y", "Y", "Y", "Rh", "Rh", "Rh", "Rh", "Rh", "Rh", "Rh", "Rh", "Rh", "Rh", "Rh", "Rh", "Rh", "Rh", "Rh", "Rh", "Y", "Y", "Y", "Y", "Rh", "Rh", "Rh", "Rh", "Rh", "Rh", "Rh", "Rh", "Rh", "Rh", "Rh", "Rh", "Rh", "Rh", "Rh", "Rh", "Rh", "Rh", "Rh", "Rh"], "cartesian_positions_angstrom": [[0.482, 5.173, -16.142], [1.992, 8.949, -16.181], [-4.24, 7.309, -15.783], [-2.68, 10.972, -15.838], [-1.103, 8.274, -15.758], [-4.084, 13.787, -15.861], [-5.646, 10.064, -15.657], [-3.407, 4.078, -15.391], [-6.916, 8.154, -14.974], [-1.716, 5.937, -14.14], [2.436, 6.838, -14.01], [-2.156, 8.35, -13.719], [-4.739, 5.033, -13.72], [-5.159, 12.23, -13.728], [-2.558, 2.782, -13.521], [0.411, 7.954, -13.576], [1.258, 2.572, -13.535], [0.341, 5.588, -13.301], [-0.703, 1.302, -13.32], [-2.874, 14.135, -13.285], [-4.03, 9.778, -13.051], [-1.007, 10.336, -12.88], [-3.821, 6.958, -12.614], [-2.959, 11.832, -12.578], [-2.816, 4.96, -11.956], [-0.82, 3.894, -12.096], [-5.218, 11.48, -11.414], [1.439, 5.927, -11.32], [-6.374, 9.335, -11.299], [3.319, 7.652, -11.34], [1.414, 9.236, -11.215], [-1.155, 12.409, -11.053], [-1.117, 7.496, -11.065], [-4.23, 8.455, -10.942], [-3.728, 13.278, -10.554], [-0.489, 10.32, -10.424], [-3.256, 10.39, -10.34], [-0.395, 2.562, -10.043], [-3.772, 6.359, -9.985], [-0.102, 4.922, -9.907], [-5.364, 9.677, -9.056], [-2.071, 13.356, -8.922], [2.221, 5.767, -8.952], [1.59, 9.557, -8.842], [-1.921, 5.788, -8.684], [-1.893, 9.676, -8.605], [-5.686, 7.713, -7.658], [-5.795, 11.532, -7.605], [1.947, 7.647, -7.521], [-2.063, 3.782, -7.462], [-1.961, 11.609, -7.346], [-1.834, 7.703, -7.364], [3.917, 7.717, -6.189], [-0.032, 3.829, -6.185], [0.092, 7.682, -6.077], [-0.044, 11.552, -6.042], [-3.856, 7.683, -6.139], [-3.927, 11.539, -6.105], [0.0, 1.923, -4.76], [0.0, 5.77, -4.76], [0.0, 9.616, -4.76], [-3.846, 5.77, -4.76], [-3.846, 9.616, -4.76], [-3.846, 13.462, -4.76], [-1.923, 13.462, -3.4], [-5.77, 9.616, -3.4], [1.923, 5.77, -3.4], [1.923, 9.616, -3.4], [-1.923, 5.77, -3.4], [-1.923, 9.616, -3.4], [-5.77, 7.693, -2.04], [-5.77, 11.539, -2.04], [1.923, 7.693, -2.04], [-1.923, 3.846, -2.04], [-1.923, 7.693, -2.04], [-1.923, 11.539, -2.04], [0.0, 11.539, -0.68], [-3.846, 7.693, -0.68], [-3.846, 11.539, -0.68], [3.846, 7.693, -0.68], [0.0, 3.846, -0.68], [0.0, 7.693, -0.68], [-3.846, 5.77, 0.68], [-3.846, 9.616, 0.68], [-3.846, 13.462, 0.68], [0.0, 1.923, 0.68], [0.0, 5.77, 0.68], [0.0, 9.616, 0.68], [1.923, 9.616, 2.04], [-1.923, 5.77, 2.04], [-1.923, 9.616, 2.04], [-1.923, 13.462, 2.04], [-5.77, 9.616, 2.04], [1.923, 5.77, 2.04], [-1.923, 3.846, 3.4], [-1.923, 7.693, 3.4], [-1.923, 11.539, 3.4], [-5.77, 7.693, 3.4], [-5.77, 11.539, 3.4], [1.923, 7.693, 3.4], [3.846, 7.693, 4.76], [0.0, 3.846, 4.76], [0.0, 7.693, 4.76], [0.0, 11.539, 4.76], [-3.846, 7.693, 4.76], [-3.846, 11.539, 4.76], [-0.002, 1.832, 6.117], [-0.096, 6.162, 6.568], [0.07, 9.628, 6.172], [-3.892, 5.786, 6.055], [-3.881, 9.63, 6.102], [-3.936, 13.468, 6.157], [-2.179, 7.124, 7.572], [-2.056, 12.365, 7.177], [0.118, 3.94, 7.207], [-1.954, 9.885, 7.39], [2.017, 9.086, 7.536], [2.063, 6.63, 7.695], [-5.762, 9.829, 7.552], [-2.032, 3.94, 8.247], [-3.883, 5.281, 8.279], [-6.56, 7.161, 8.727], [-0.25, 6.101, 9.547], [-2.124, 12.077, 9.563], [1.781, 4.062, 8.994], [-0.704, 2.482, 9.425], [-3.257, 6.795, 9.85], [-2.151, 8.803, 9.48], [1.928, 8.24, 9.998], [2.665, 5.994, 9.939], [-5.924, 9.607, 10.14], [-3.933, 10.998, 10.69], [-2.489, 4.612, 10.594], [-2.611, 13.471, 11.44], [0.111, 0.624, 11.28], [-0.372, 8.742, 10.974], [-4.507, 8.096, 11.3], [-1.079, 10.975, 11.281], [1.078, 3.869, 11.313], [1.505, 9.831, 11.694], [-4.203, 5.613, 11.889], [-1.835, 7.044, 11.846], [-2.728, 9.464, 12.142], [-0.857, 4.838, 12.317], [-4.68, 12.387, 12.549], [-6.079, 8.219, 12.991], [1.296, 7.044, 12.836], [-4.714, 10.158, 13.426], [-3.77, 14.364, 13.718], [-2.873, 4.54, 13.489], [-0.708, 9.068, 13.449], [0.739, 4.503, 13.967], [-2.032, 11.697, 14.036], [-0.76, 2.037, 14.024], [-3.497, 7.473, 14.28], [0.331, 10.495, 15.389], [-0.939, 6.481, 14.541], [-6.071, 8.397, 15.25], [-4.614, 12.361, 15.123], [0.831, 8.075, 15.567], [-1.248, 4.222, 15.821], [-6.199, 5.969, 16.137], [-3.957, 10.023, 16.044], [3.16, 7.156, 16.17], [1.222, 3.062, 16.126], [-3.568, 5.248, 16.067], [-1.653, 8.737, 16.015], [-1.234, 1.874, 16.894], [0.924, 5.641, 16.45], [-4.066, 7.624, 16.994], [-1.698, 11.259, 16.822], [-6.379, 8.449, 18.277], [-4.528, 12.31, 18.172], [-1.514, 6.507, 17.952], [0.306, 10.341, 18.581], [1.678, 7.527, 18.232], [-0.087, 3.8, 18.168], [-4.901, 5.565, 18.304], [-2.797, 9.443, 18.297], [-0.934, 1.718, 19.58], [0.622, 5.732, 19.687], [-3.716, 7.444, 19.72], [-2.224, 11.468, 19.794], [2.948, 6.974, 20.488], [1.195, 3.362, 20.369], [-3.793, 4.977, 20.584], [-1.747, 9.174, 20.762], [-6.016, 6.224, 20.494], [-4.263, 9.88, 20.375], [-1.406, 4.083, 20.476], [0.617, 8.114, 20.642], [-6.468, 8.585, 21.088], [-4.247, 12.343, 21.323], [-1.654, 6.64, 21.075], [0.4, 10.38, 21.752]]}}, {"contact_face": "(10-10)", "contact_strains_percent": [4.9, -4.9], "area_angstrom2": 88.8, "formula": "Rh72Si109Y13", "electron_barrier_eV": 0.56, "hole_barrier_eV": 0.56, "interface_energy_J_per_m2": -3.34, "rough_electron_barriers_at_the_semiconductors_upper_and_lower_faces_from_the_field_in_its_middle_eV": [0.64, 0.48], "depth_of_the_deepest_atom_whose_bonding_differs_from_the_bulks_angstrom": 4.2, "k_mesh": [6, 2, 1], "largest_force_eV_per_angstrom": 0.061, "relaxation_settled": true, "thickest_mixed_layer_angstrom": 5.5, "contact_atoms": 85, "contact_atoms_over_3.6_angstrom_from_the_semiconductors": 32, "structure_from_the_learned_potential": {"lattice_angstrom": [[3.846, 3.846, 0.0], [-11.539, 11.539, 0.0], [1.378, -4.222, 38.355]], "species": ["Y", "Y", "Y", "Y", "Rh", "Rh", "Rh", "Rh", "Rh", "Si", "Si", "Si", "Rh", "Si", "Si", "Rh", "Si", "Rh", "Rh", "Rh", "Rh", "Rh", "Si", "Si", "Si", "Si", "Rh", "Rh", "Rh", "Si", "Rh", "Rh", "Si", "Si", "Rh", "Rh", "Si", "Si", "Si", "Si", "Si", "Si", "Si", "Si", "Si", "Si", "Si", "Si", "Si", "Si", "Si", "Si", "Si", "Si", "Si", "Si", "Si", "Si", "Si", "Si", "Si", "Si", "Si", "Si", "Si", "Si", "Si", "Si", "Si", "Si", "Si", "Si", "Si", "Si", "Si", "Si", "Si", "Si", "Si", "Si", "Si", "Si", "Si", "Si", "Si", "Si", "Si", "Si", "Si", "Si", "Si", "Si", "Si", "Si", "Si", "Si", "Si", "Si", "Si", "Si", "Si", "Si", "Si", "Si", "Si", "Si", "Si", "Si", "Si", "Si", "Si", "Si", "Si", "Si", "Si", "Si", "Si", "Si", "Si", "Si", "Rh", "Y", "Si", "Rh", "Rh", "Rh", "Si", "Si", "Si", "Si", "Rh", "Rh", "Si", "Rh", "Rh", "Rh", "Rh", "Si", "Si", "Rh", "Rh", "Rh", "Si", "Rh", "Si", "Si", "Rh", "Rh", "Rh", "Y", "Y", "Si", "Y", "Y", "Rh", "Rh", "Rh", "Rh", "Rh", "Rh", "Rh", "Rh", "Rh", "Rh", "Rh", "Rh", "Rh", "Rh", "Rh", "Rh", "Y", "Y", "Y", "Y", "Rh", "Rh", "Rh", "Rh", "Rh", "Rh", "Rh", "Rh", "Rh", "Rh", "Rh", "Rh", "Rh", "Rh", "Rh", "Rh", "Rh", "Rh", "Rh", "Rh"], "cartesian_positions_angstrom": [[-4.402, 8.97, -14.996], [-0.583, 5.43, -15.004], [-6.841, 11.598, -14.852], [1.738, 2.518, -14.787], [-10.011, 10.917, -14.665], [-1.656, 2.348, -14.588], [-7.405, 8.264, -14.569], [-3.624, 6.24, -14.678], [-1.568, 8.042, -14.11], [-5.826, 6.666, -13.797], [-3.044, 4.101, -13.854], [-7.191, 13.824, -12.856], [-0.282, 0.682, -13.016], [-4.402, 11.009, -12.737], [-0.947, 3.234, -12.584], [-8.942, 12.212, -12.532], [-3.634, 7.244, -12.573], [0.876, 4.732, -12.452], [-1.893, 5.671, -12.292], [-5.827, 9.201, -12.182], [-8.876, 9.298, -12.115], [-2.852, 9.348, -11.942], [-0.836, 7.854, -11.921], [2.127, 2.907, -11.73], [-6.951, 11.32, -11.543], [-10.914, 12.023, -10.898], [-2.653, 3.435, -10.819], [-4.211, 5.951, -10.554], [-7.499, 13.499, -10.465], [-0.242, 5.397, -10.471], [0.052, 2.728, -10.439], [-4.472, 10.902, -10.285], [-4.371, 8.33, -10.294], [-7.33, 9.194, -10.162], [-8.996, 11.121, -9.839], [-2.064, 7.59, -9.833], [-2.367, 9.959, -9.326], [-2.3, 5.298, -9.224], [-5.73, 12.783, -9.148], [2.033, 2.03, -9.134], [-1.731, 2.066, -8.981], [-5.702, 9.519, -8.579], [1.95, 3.9, -7.653], [-9.552, 11.63, -7.589], [-1.958, 7.752, -7.55], [-1.951, 3.834, -7.428], [-5.783, 7.496, -7.42], [-5.777, 11.452, -7.277], [-7.661, 7.687, -6.058], [-7.76, 11.547, -6.083], [-3.902, 3.852, -6.139], [-3.825, 7.662, -6.137], [-11.512, 11.542, -6.23], [0.051, 3.872, -6.173], [-7.693, 9.616, -4.76], [-7.693, 13.462, -4.76], [-3.846, 5.77, -4.76], [-3.846, 9.616, -4.76], [0.0, 1.923, -4.76], [0.0, 5.77, -4.76], [-5.77, 5.77, -3.4], [-5.77, 9.616, -3.4], [-1.923, 1.923, -3.4], [-1.923, 5.77, -3.4], [-9.616, 9.616, -3.4], [-9.616, 13.462, -3.4], [-5.77, 7.693, -2.04], [-5.77, 11.539, -2.04], [-1.923, 3.846, -2.04], [-1.923, 7.693, -2.04], [-9.616, 11.539, -2.04], [1.923, 3.846, -2.04], [-3.846, 3.846, -0.68], [-3.846, 7.693, -0.68], [-11.539, 11.539, -0.68], [0.0, 3.846, -0.68], [-7.693, 7.693, -0.68], [-7.693, 11.539, -0.68], [-3.846, 5.77, 0.68], [-3.846, 9.616, 0.68], [0.0, 1.923, 0.68], [0.0, 5.77, 0.68], [-7.693, 9.616, 0.68], [-7.693, 13.462, 0.68], [-1.923, 1.923, 2.04], [-1.923, 5.77, 2.04], [-9.616, 9.616, 2.04], [-9.616, 13.462, 2.04], [-5.77, 5.77, 2.04], [-5.77, 9.616, 2.04], [-1.923, 3.846, 3.4], [-1.923, 7.693, 3.4], [-9.616, 11.539, 3.4], [1.923, 3.846, 3.4], [-5.77, 7.693, 3.4], [-5.77, 11.539, 3.4], [-11.539, 11.539, 4.76], [0.0, 3.846, 4.76], [-7.693, 7.693, 4.76], [-7.693, 11.539, 4.76], [-3.846, 3.846, 4.76], [-3.846, 7.693, 4.76], [-0.033, 1.907, 6.177], [0.005, 5.762, 6.073], [-7.691, 9.612, 6.148], [-7.68, 13.474, 6.153], [-3.826, 5.784, 6.07], [-3.833, 9.621, 6.127], [-1.917, 5.717, 7.415], [-5.702, 5.784, 7.448], [-5.748, 9.62, 7.492], [1.833, 5.666, 7.502], [1.932, 2.015, 7.536], [-5.757, 13.398, 7.564], [-1.527, 7.69, 8.696], [-2.062, 3.788, 8.742], [-5.606, 7.698, 8.83], [-9.575, 11.595, 8.824], [-5.701, 11.398, 9.044], [1.471, 3.878, 9.078], [-3.532, 6.535, 9.372], [-7.623, 13.576, 9.976], [-3.651, 11.218, 10.233], [-3.755, 3.905, 10.376], [-0.492, 3.279, 10.366], [-4.384, 8.952, 10.508], [0.502, 1.079, 10.504], [0.055, 5.463, 10.853], [-2.389, 7.88, 11.056], [-8.652, 11.143, 11.09], [-6.32, 10.936, 11.33], [2.212, 4.506, 11.33], [-4.376, 6.172, 11.482], [-8.284, 8.985, 11.803], [-2.078, 5.524, 12.036], [-9.429, 13.203, 12.037], [-6.522, 6.556, 12.246], [-2.121, 3.072, 12.199], [-5.935, 8.853, 12.37], [-10.684, 10.766, 12.374], [-0.983, 8.153, 12.924], [-3.798, 7.809, 13.115], [-6.201, 12.315, 13.273], [-0.043, 3.74, 13.176], [2.319, 3.466, 13.504], [-0.359, 6.001, 13.617], [-5.177, 10.264, 14.065], [1.84, 5.641, 14.188], [-7.923, 13.324, 14.478], [-8.076, 10.346, 14.54], [0.703, 1.151, 14.684], [-2.175, 7.819, 14.924], [-2.565, 4.651, 14.939], [-5.891, 7.122, 14.994], [-3.856, 8.945, 16.011], [-6.022, 12.239, 15.803], [2.038, 3.36, 15.894], [-0.423, 6.478, 15.859], [-1.238, 8.819, 16.932], [-4.001, 11.318, 17.074], [-7.062, 14.501, 16.791], [1.965, 5.766, 16.884], [-2.927, 6.704, 16.958], [-6.134, 9.799, 16.756], [-8.598, 12.429, 16.82], [-0.198, 4.084, 16.867], [-5.318, 7.468, 17.728], [-8.579, 9.907, 17.434], [0.595, 1.654, 17.512], [-2.72, 4.194, 17.716], [-3.506, 9.161, 19.067], [-6.429, 12.064, 19.068], [2.244, 3.444, 18.994], [-0.687, 6.278, 19.011], [-3.971, 5.858, 19.169], [-6.962, 8.845, 19.113], [-9.776, 11.465, 19.06], [-0.906, 3.031, 19.066], [-5.668, 7.103, 20.575], [-8.121, 10.393, 20.742], [0.137, 1.228, 20.551], [-2.326, 4.564, 20.599], [-3.192, 6.9, 21.43], [-5.805, 9.507, 21.436], [-8.84, 12.793, 21.172], [-0.058, 3.674, 21.404], [-1.052, 8.457, 21.231], [-4.25, 11.702, 21.302], [-6.756, 14.298, 21.411], [1.532, 5.844, 20.972], [-3.295, 9.408, 21.962], [-6.655, 11.803, 22.313], [2.396, 3.706, 22.11], [-0.761, 6.05, 22.235]]}, "structure_relaxed_in_r2scan": {"lattice_angstrom": [[3.846, 3.846, 0.0], [-11.539, 11.539, 0.0], [1.385, -4.208, 38.391]], "species": ["Y", "Y", "Y", "Y", "Rh", "Rh", "Rh", "Rh", "Rh", "Si", "Si", "Si", "Rh", "Si", "Si", "Rh", "Si", "Rh", "Rh", "Rh", "Rh", "Rh", "Si", "Si", "Si", "Si", "Rh", "Rh", "Rh", "Si", "Rh", "Rh", "Si", "Si", "Rh", "Rh", "Si", "Si", "Si", "Si", "Si", "Si", "Si", "Si", "Si", "Si", "Si", "Si", "Si", "Si", "Si", "Si", "Si", "Si", "Si", "Si", "Si", "Si", "Si", "Si", "Si", "Si", "Si", "Si", "Si", "Si", "Si", "Si", "Si", "Si", "Si", "Si", "Si", "Si", "Si", "Si", "Si", "Si", "Si", "Si", "Si", "Si", "Si", "Si", "Si", "Si", "Si", "Si", "Si", "Si", "Si", "Si", "Si", "Si", "Si", "Si", "Si", "Si", "Si", "Si", "Si", "Si", "Si", "Si", "Si", "Si", "Si", "Si", "Si", "Si", "Si", "Si", "Si", "Si", "Si", "Si", "Si", "Si", "Si", "Si", "Rh", "Y", "Si", "Rh", "Rh", "Rh", "Si", "Si", "Si", "Si", "Rh", "Rh", "Si", "Rh", "Rh", "Rh", "Rh", "Si", "Si", "Rh", "Rh", "Rh", "Si", "Rh", "Si", "Si", "Rh", "Rh", "Rh", "Y", "Y", "Si", "Y", "Y", "Rh", "Rh", "Rh", "Rh", "Rh", "Rh", "Rh", "Rh", "Rh", "Rh", "Rh", "Rh", "Rh", "Rh", "Rh", "Rh", "Y", "Y", "Y", "Y", "Rh", "Rh", "Rh", "Rh", "Rh", "Rh", "Rh", "Rh", "Rh", "Rh", "Rh", "Rh", "Rh", "Rh", "Rh", "Rh", "Rh", "Rh", "Rh", "Rh"], "cartesian_positions_angstrom": [[-4.39, 8.959, -15.008], [-0.58, 5.456, -14.996], [-6.852, 11.586, -14.878], [1.733, 2.539, -14.804], [-10.031, 10.888, -14.657], [-1.634, 2.334, -14.581], [-7.448, 8.261, -14.56], [-3.628, 6.248, -14.604], [-1.552, 8.065, -14.122], [-5.856, 6.684, -13.804], [-3.022, 4.099, -13.865], [-7.172, 13.815, -12.847], [-0.246, 0.69, -12.945], [-4.416, 10.985, -12.744], [-1.011, 3.224, -12.564], [-8.918, 12.196, -12.526], [-3.593, 7.238, -12.537], [0.875, 4.689, -12.424], [-1.898, 5.608, -12.221], [-5.836, 9.168, -12.118], [-8.884, 9.251, -12.05], [-2.828, 9.338, -11.941], [-0.839, 7.795, -11.934], [2.138, 2.869, -11.738], [-6.933, 11.342, -11.534], [-10.888, 11.952, -10.858], [-2.682, 3.369, -10.758], [-4.219, 5.922, -10.542], [-7.507, 13.472, -10.429], [-0.169, 5.27, -10.399], [0.02, 2.654, -10.463], [-4.44, 10.883, -10.288], [-4.373, 8.322, -10.314], [-7.332, 9.216, -10.115], [-9.0, 11.085, -9.78], [-2.11, 7.58, -9.857], [-2.385, 9.944, -9.329], [-2.258, 5.278, -9.252], [-5.702, 12.699, -9.184], [1.993, 2.053, -9.135], [-1.704, 2.045, -8.943], [-5.677, 9.58, -8.573], [1.945, 3.892, -7.62], [-9.557, 11.681, -7.575], [-1.956, 7.725, -7.556], [-1.948, 3.831, -7.423], [-5.78, 7.502, -7.449], [-5.8, 11.472, -7.241], [-7.657, 7.696, -6.069], [-7.777, 11.551, -6.063], [-3.895, 3.848, -6.142], [-3.828, 7.662, -6.146], [-11.515, 11.54, -6.216], [0.043, 3.872, -6.158], [-7.693, 9.616, -4.76], [-7.693, 13.462, -4.76], [-3.846, 5.77, -4.76], [-3.846, 9.616, -4.76], [0.0, 1.923, -4.76], [0.0, 5.77, -4.76], [-5.77, 5.77, -3.4], [-5.77, 9.616, -3.4], [-1.923, 1.923, -3.4], [-1.923, 5.77, -3.4], [-9.616, 9.616, -3.4], [-9.616, 13.462, -3.4], [-5.77, 7.693, -2.04], [-5.77, 11.539, -2.04], [-1.923, 3.846, -2.04], [-1.923, 7.693, -2.04], [-9.616, 11.539, -2.04], [1.923, 3.846, -2.04], [-3.846, 3.846, -0.68], [-3.846, 7.693, -0.68], [-11.539, 11.539, -0.68], [0.0, 3.846, -0.68], [-7.693, 7.693, -0.68], [-7.693, 11.539, -0.68], [-3.846, 5.77, 0.68], [-3.846, 9.616, 0.68], [0.0, 1.923, 0.68], [0.0, 5.77, 0.68], [-7.693, 9.616, 0.68], [-7.693, 13.462, 0.68], [-1.923, 1.923, 2.04], [-1.923, 5.77, 2.04], [-9.616, 9.616, 2.04], [-9.616, 13.462, 2.04], [-5.77, 5.77, 2.04], [-5.77, 9.616, 2.04], [-1.923, 3.846, 3.4], [-1.923, 7.693, 3.4], [-9.616, 11.539, 3.4], [1.923, 3.846, 3.4], [-5.77, 7.693, 3.4], [-5.77, 11.539, 3.4], [-11.539, 11.539, 4.76], [0.0, 3.846, 4.76], [-7.693, 7.693, 4.76], [-7.693, 11.539, 4.76], [-3.846, 3.846, 4.76], [-3.846, 7.693, 4.76], [-0.052, 1.907, 6.176], [-0.011, 5.756, 6.085], [-7.676, 9.611, 6.138], [-7.692, 13.472, 6.146], [-3.842, 5.776, 6.048], [-3.85, 9.623, 6.129], [-1.958, 5.738, 7.408], [-5.717, 5.793, 7.426], [-5.759, 9.627, 7.522], [1.821, 5.645, 7.519], [1.915, 2.029, 7.533], [-5.75, 13.394, 7.526], [-1.533, 7.725, 8.697], [-2.14, 3.799, 8.699], [-5.501, 7.676, 8.821], [-9.578, 11.575, 8.796], [-5.647, 11.432, 9.06], [1.444, 3.868, 9.129], [-3.449, 6.528, 9.441], [-7.648, 13.593, 9.894], [-3.572, 11.22, 10.191], [-3.772, 3.844, 10.404], [-0.576, 3.279, 10.291], [-4.34, 8.988, 10.514], [0.538, 1.109, 10.49], [0.099, 5.368, 10.905], [-2.372, 7.906, 11.105], [-8.636, 11.116, 11.012], [-6.302, 10.977, 11.339], [2.291, 4.551, 11.366], [-4.318, 6.149, 11.541], [-8.233, 8.976, 11.774], [-2.023, 5.513, 12.046], [-9.371, 13.148, 12.016], [-6.454, 6.592, 12.238], [-2.1, 3.069, 12.238], [-5.918, 8.898, 12.359], [-10.646, 10.712, 12.336], [-0.935, 8.145, 12.972], [-3.778, 7.845, 13.114], [-6.17, 12.354, 13.275], [0.004, 3.759, 13.093], [2.382, 3.427, 13.478], [-0.31, 5.983, 13.652], [-5.149, 10.295, 14.044], [1.88, 5.6, 14.217], [-7.907, 13.312, 14.511], [-8.022, 10.348, 14.54], [0.729, 1.136, 14.651], [-2.177, 7.857, 14.943], [-2.532, 4.648, 14.95], [-5.858, 7.13, 15.001], [-3.853, 8.984, 16.021], [-5.97, 12.27, 15.775], [2.045, 3.361, 15.888], [-0.435, 6.503, 15.873], [-1.24, 8.859, 16.936], [-3.954, 11.357, 17.052], [-7.052, 14.517, 16.819], [1.98, 5.784, 16.879], [-2.94, 6.7, 16.949], [-6.14, 9.837, 16.801], [-8.596, 12.43, 16.854], [-0.175, 4.13, 16.882], [-5.297, 7.508, 17.752], [-8.582, 9.919, 17.462], [0.603, 1.658, 17.52], [-2.732, 4.196, 17.719], [-3.512, 9.185, 19.086], [-6.429, 12.087, 19.108], [2.256, 3.461, 19.012], [-0.623, 6.271, 19.069], [-3.976, 5.863, 19.186], [-6.976, 8.849, 19.137], [-9.76, 11.502, 19.095], [-0.92, 3.024, 19.062], [-5.679, 7.113, 20.589], [-8.131, 10.395, 20.749], [0.155, 1.262, 20.588], [-2.313, 4.596, 20.602], [-3.18, 6.919, 21.429], [-5.796, 9.53, 21.428], [-8.842, 12.801, 21.226], [0.004, 3.752, 21.351], [-1.016, 8.519, 21.309], [-4.225, 11.721, 21.345], [-6.748, 14.331, 21.438], [1.599, 5.93, 21.08], [-3.311, 9.414, 21.986], [-6.638, 11.817, 22.327], [2.4, 3.715, 22.178], [-0.753, 6.097, 22.278]]}}, {"contact_face": "(11-20)", "contact_strains_percent": [0.3, -4.2], "area_angstrom2": 74.0, "formula": "Rh60Si95Y12", "electron_barrier_eV": 0.66, "hole_barrier_eV": 0.46, "interface_energy_J_per_m2": -2.61, "rough_electron_barriers_at_the_semiconductors_upper_and_lower_faces_from_the_field_in_its_middle_eV": [0.82, 0.49], "depth_of_the_deepest_atom_whose_bonding_differs_from_the_bulks_angstrom": 5.4, "k_mesh": [4, 4, 1], "largest_force_eV_per_angstrom": 0.11, "relaxation_settled": true, "thickest_mixed_layer_angstrom": 6.2, "contact_atoms": 72, "contact_atoms_over_3.6_angstrom_from_the_semiconductors": 26, "structure_from_the_learned_potential": {"lattice_angstrom": [[3.846, 7.693, 0.0], [-7.693, 3.846, 0.0], [1.732, 3.521, 39.791]], "species": ["Y", "Rh", "Y", "Rh", "Rh", "Rh", "Rh", "Rh", "Si", "Si", "Rh", "Rh", "Si", "Y", "Si", "Rh", "Rh", "Y", "Rh", "Rh", "Si", "Si", "Rh", "Rh", "Rh", "Si", "Si", "Si", "Si", "Si", "Rh", "Rh", "Si", "Si", "Si", "Si", "Rh", "Si", "Si", "Si", "Si", "Si", "Si", "Si", "Si", "Si", "Si", "Si", "Si", "Si", "Si", "Si", "Si", "Si", "Si", "Si", "Si", "Si", "Si", "Si", "Si", "Si", "Si", "Si", "Si", "Si", "Si", "Si", "Si", "Si", "Si", "Si", "Si", "Si", "Si", "Si", "Si", "Si", "Si", "Si", "Si", "Si", "Si", "Si", "Si", "Si", "Si", "Si", "Si", "Si", "Si", "Si", "Si", "Si", "Si", "Si", "Si", "Si", "Si", "Si", "Si", "Si", "Si", "Si", "Si", "Si", "Rh", "Rh", "Si", "Rh", "Rh", "Si", "Rh", "Si", "Rh", "Si", "Rh", "Si", "Si", "Rh", "Si", "Y", "Y", "Rh", "Si", "Si", "Si", "Rh", "Rh", "Rh", "Rh", "Rh", "Si", "Rh", "Rh", "Y", "Rh", "Y", "Rh", "Rh", "Rh", "Rh", "Rh", "Rh", "Rh", "Rh", "Rh", "Rh", "Rh", "Y", "Y", "Rh", "Rh", "Rh", "Rh", "Rh", "Rh", "Rh", "Rh", "Rh", "Rh", "Y", "Y", "Rh", "Rh", "Rh", "Rh"], "cartesian_positions_angstrom": [[-0.016, 8.26, -15.714], [-4.84, 8.199, -15.17], [-2.014, 4.391, -15.618], [0.519, 3.133, -15.059], [-2.447, 9.421, -15.278], [-6.871, 4.366, -15.056], [2.326, 6.934, -15.154], [-4.45, 5.614, -14.748], [-2.714, 7.239, -14.242], [-4.795, 3.322, -14.14], [-1.454, 1.691, -13.964], [1.082, 5.063, -13.355], [1.108, 7.489, -13.147], [-3.818, 10.056, -12.995], [-0.896, 3.835, -12.904], [-1.136, 6.477, -12.636], [-0.366, 9.297, -12.635], [-6.336, 5.662, -12.574], [-3.212, 4.292, -12.458], [-3.923, 7.151, -12.161], [1.91, 4.464, -11.266], [-2.12, 8.342, -11.336], [-1.422, 2.01, -11.254], [1.446, 6.728, -10.917], [-5.851, 3.203, -10.8], [-3.568, 2.806, -10.658], [-0.338, 0.123, -10.541], [-3.8, 5.585, -10.435], [-0.761, 6.277, -10.183], [0.266, 3.19, -10.036], [-1.854, 4.303, -9.698], [-0.758, 8.554, -9.5], [-5.94, 5.336, -9.178], [2.526, 5.841, -8.853], [-2.247, 1.823, -8.867], [-2.698, 9.793, -8.794], [-3.735, 5.805, -8.037], [-1.963, 7.5, -7.698], [-5.666, 7.626, -7.671], [1.944, 7.659, -7.427], [-5.849, 3.833, -7.369], [-1.948, 3.93, -7.444], [-0.082, 7.651, -6.179], [-3.863, 3.839, -6.107], [-3.816, 7.683, -6.196], [-7.732, 3.881, -6.031], [0.076, 3.842, -6.188], [0.0, 9.616, -4.76], [-3.846, 5.77, -4.76], [-3.846, 9.616, -4.76], [0.0, 1.923, -4.76], [0.0, 5.77, -4.76], [1.923, 5.77, -3.4], [-1.923, 1.923, -3.4], [-1.923, 5.77, -3.4], [-1.923, 9.616, -3.4], [-5.77, 5.77, -3.4], [1.923, 7.693, -2.04], [-1.923, 3.846, -2.04], [-1.923, 7.693, -2.04], [-5.77, 3.846, -2.04], [-5.77, 7.693, -2.04], [-3.846, 7.693, -0.68], [-7.693, 3.846, -0.68], [0.0, 3.846, -0.68], [0.0, 7.693, -0.68], [-3.846, 3.846, -0.68], [-3.846, 9.616, 0.68], [0.0, 1.923, 0.68], [0.0, 5.77, 0.68], [0.0, 9.616, 0.68], [-3.846, 5.77, 0.68], [-1.923, 5.77, 2.04], [-1.923, 9.616, 2.04], [-5.77, 5.77, 2.04], [1.923, 5.77, 2.04], [-1.923, 1.923, 2.04], [-1.923, 7.693, 3.4], [-5.77, 3.846, 3.4], [-5.77, 7.693, 3.4], [1.923, 7.693, 3.4], [-1.923, 3.846, 3.4], [0.0, 3.846, 4.76], [0.0, 7.693, 4.76], [-3.846, 3.846, 4.76], [-3.846, 7.693, 4.76], [-3.846, 11.539, 4.76], [0.001, 5.767, 6.142], [-0.046, 9.612, 6.139], [-3.824, 5.734, 6.102], [-3.848, 9.648, 6.105], [0.02, 1.928, 6.163], [1.944, 5.748, 7.49], [-1.961, 1.926, 7.487], [-1.927, 5.736, 7.5], [-5.698, 5.822, 7.511], [-1.98, 9.607, 7.525], [-2.641, 7.644, 8.707], [1.789, 7.695, 8.822], [-5.107, 7.736, 8.804], [-5.744, 3.902, 8.867], [-1.712, 3.791, 8.896], [-3.893, 11.254, 10.087], [0.069, 3.145, 10.349], [0.108, 7.518, 10.489], [-4.093, 3.374, 10.484], [-2.288, 7.185, 10.964], [-1.783, 1.323, 11.138], [-3.456, 9.217, 11.172], [-5.398, 7.764, 11.212], [-1.997, 4.262, 11.258], [0.225, 5.372, 11.364], [-6.528, 5.161, 11.426], [-4.112, 5.811, 11.446], [-0.764, 9.23, 11.849], [-0.542, 0.607, 12.878], [-4.19, 4.028, 12.912], [-2.7, 2.228, 13.084], [-2.033, 5.913, 13.156], [-3.013, 10.329, 13.209], [-4.698, 8.761, 13.458], [0.074, 3.517, 13.592], [0.904, 7.0, 13.738], [-4.432, 6.552, 13.898], [-6.113, 4.89, 13.993], [-1.202, 9.146, 14.188], [-2.699, 4.096, 14.846], [-0.414, 0.824, 15.191], [-0.959, 5.673, 15.365], [1.693, 4.741, 15.42], [-5.13, 3.389, 15.461], [-2.841, 1.826, 15.383], [-2.964, 6.839, 15.692], [-1.158, 8.275, 16.285], [-0.793, 3.283, 16.415], [-3.698, 9.786, 16.561], [1.212, 7.123, 16.621], [-5.87, 6.002, 16.729], [-3.225, 4.678, 16.949], [-1.378, 1.271, 17.844], [0.389, 5.057, 17.862], [-4.78, 2.801, 17.99], [-2.811, 6.981, 18.024], [-6.899, 4.048, 18.766], [-5.068, 7.893, 18.778], [2.376, 6.578, 18.993], [0.44, 2.731, 19.224], [-2.891, 9.23, 19.398], [-4.619, 5.294, 19.19], [-0.172, 7.892, 19.208], [-2.086, 3.959, 19.357], [-5.215, 3.204, 20.585], [-3.401, 7.043, 20.643], [-0.993, 0.972, 20.534], [0.924, 4.961, 20.523], [-3.067, 2.128, 21.638], [-1.226, 5.931, 21.656], [-1.522, 8.529, 21.63], [-3.56, 4.749, 21.838], [1.055, 7.227, 21.756], [-0.724, 3.315, 21.738], [-4.064, 9.803, 22.15], [-6.001, 5.956, 21.993], [-1.144, 1.075, 23.132], [0.715, 5.034, 23.185], [-5.019, 2.947, 23.183], [-3.043, 7.05, 23.247]]}, "structure_relaxed_in_r2scan": {"lattice_angstrom": [[3.846, 7.693, 0.0], [-7.693, 3.846, 0.0], [1.749, 3.509, 39.76]], "species": ["Y", "Rh", "Y", "Rh", "Rh", "Rh", "Rh", "Rh", "Si", "Si", "Rh", "Rh", "Si", "Y", "Si", "Rh", "Rh", "Y", "Rh", "Rh", "Si", "Si", "Rh", "Rh", "Rh", "Si", "Si", "Si", "Si", "Si", "Rh", "Rh", "Si", "Si", "Si", "Si", "Rh", "Si", "Si", "Si", "Si", "Si", "Si", "Si", "Si", "Si", "Si", "Si", "Si", "Si", "Si", "Si", "Si", "Si", "Si", "Si", "Si", "Si", "Si", "Si", "Si", "Si", "Si", "Si", "Si", "Si", "Si", "Si", "Si", "Si", "Si", "Si", "Si", "Si", "Si", "Si", "Si", "Si", "Si", "Si", "Si", "Si", "Si", "Si", "Si", "Si", "Si", "Si", "Si", "Si", "Si", "Si", "Si", "Si", "Si", "Si", "Si", "Si", "Si", "Si", "Si", "Si", "Si", "Si", "Si", "Si", "Rh", "Rh", "Si", "Rh", "Rh", "Si", "Rh", "Si", "Rh", "Si", "Rh", "Si", "Si", "Rh", "Si", "Y", "Y", "Rh", "Si", "Si", "Si", "Rh", "Rh", "Rh", "Rh", "Rh", "Si", "Rh", "Rh", "Y", "Rh", "Y", "Rh", "Rh", "Rh", "Rh", "Rh", "Rh", "Rh", "Rh", "Rh", "Rh", "Rh", "Y", "Y", "Rh", "Rh", "Rh", "Rh", "Rh", "Rh", "Rh", "Rh", "Rh", "Rh", "Y", "Y", "Rh", "Rh", "Rh", "Rh"], "cartesian_positions_angstrom": [[-0.036, 8.324, -15.67], [-4.829, 8.253, -14.959], [-2.016, 4.444, -15.586], [0.506, 3.186, -15.03], [-2.516, 9.508, -15.309], [-6.864, 4.407, -15.01], [2.302, 6.977, -15.16], [-4.481, 5.666, -14.734], [-2.722, 7.329, -14.227], [-4.79, 3.372, -14.13], [-1.441, 1.722, -13.998], [1.036, 5.144, -13.287], [1.112, 7.572, -13.12], [-3.848, 10.186, -12.923], [-0.885, 3.858, -12.923], [-1.146, 6.6, -12.6], [-0.364, 9.39, -12.598], [-6.294, 5.732, -12.52], [-3.192, 4.372, -12.443], [-3.898, 7.227, -12.133], [1.923, 4.539, -11.23], [-2.13, 8.438, -11.32], [-1.475, 2.058, -11.317], [1.44, 6.82, -10.883], [-5.881, 3.265, -10.724], [-3.589, 2.903, -10.62], [-0.342, 0.283, -10.407], [-3.836, 5.64, -10.39], [-0.722, 6.274, -10.155], [0.23, 3.228, -10.066], [-1.854, 4.309, -9.674], [-0.745, 8.557, -9.51], [-5.923, 5.488, -9.052], [2.514, 5.797, -8.852], [-2.241, 1.771, -8.925], [-2.733, 9.737, -8.773], [-3.568, 5.846, -7.996], [-1.893, 7.511, -7.687], [-5.688, 7.641, -7.617], [1.946, 7.629, -7.441], [-5.903, 3.811, -7.384], [-1.952, 3.951, -7.426], [-0.044, 7.648, -6.164], [-3.901, 3.829, -6.126], [-3.791, 7.697, -6.187], [-7.756, 3.878, -6.021], [0.05, 3.842, -6.168], [0.0, 9.616, -4.76], [-3.846, 5.77, -4.76], [-3.846, 9.616, -4.76], [0.0, 1.923, -4.76], [0.0, 5.77, -4.76], [1.923, 5.77, -3.4], [-1.923, 1.923, -3.4], [-1.923, 5.77, -3.4], [-1.923, 9.616, -3.4], [-5.77, 5.77, -3.4], [1.923, 7.693, -2.04], [-1.923, 3.846, -2.04], [-1.923, 7.693, -2.04], [-5.77, 3.846, -2.04], [-5.77, 7.693, -2.04], [-3.846, 7.693, -0.68], [-7.693, 3.846, -0.68], [0.0, 3.846, -0.68], [0.0, 7.693, -0.68], [-3.846, 3.846, -0.68], [-3.846, 9.616, 0.68], [0.0, 1.923, 0.68], [0.0, 5.77, 0.68], [0.0, 9.616, 0.68], [-3.846, 5.77, 0.68], [-1.923, 5.77, 2.04], [-1.923, 9.616, 2.04], [-5.77, 5.77, 2.04], [1.923, 5.77, 2.04], [-1.923, 1.923, 2.04], [-1.923, 7.693, 3.4], [-5.77, 3.846, 3.4], [-5.77, 7.693, 3.4], [1.923, 7.693, 3.4], [-1.923, 3.846, 3.4], [0.0, 3.846, 4.76], [0.0, 7.693, 4.76], [-3.846, 3.846, 4.76], [-3.846, 7.693, 4.76], [-3.846, 11.539, 4.76], [-0.011, 5.766, 6.148], [-0.043, 9.614, 6.127], [-3.829, 5.733, 6.098], [-3.862, 9.646, 6.105], [0.006, 1.926, 6.148], [1.928, 5.733, 7.499], [-1.966, 1.922, 7.475], [-1.938, 5.726, 7.515], [-5.713, 5.819, 7.49], [-1.979, 9.58, 7.503], [-2.655, 7.636, 8.711], [1.73, 7.697, 8.81], [-5.098, 7.719, 8.787], [-5.769, 3.878, 8.821], [-1.749, 3.78, 8.9], [-3.94, 11.286, 10.058], [0.025, 3.182, 10.369], [0.011, 7.485, 10.49], [-4.056, 3.346, 10.39], [-2.424, 7.222, 11.03], [-1.862, 1.267, 11.132], [-3.53, 9.278, 11.178], [-5.426, 7.764, 11.208], [-2.029, 4.244, 11.309], [0.234, 5.387, 11.396], [-6.622, 5.179, 11.404], [-4.196, 5.782, 11.336], [-0.823, 9.236, 11.82], [-0.561, 0.624, 12.854], [-4.348, 4.02, 12.786], [-2.707, 2.355, 13.006], [-1.746, 5.936, 13.067], [-3.008, 10.361, 13.21], [-4.675, 8.778, 13.45], [0.074, 3.559, 13.645], [0.92, 7.097, 13.773], [-4.333, 6.556, 13.837], [-6.103, 4.966, 13.989], [-1.168, 9.215, 14.154], [-2.862, 4.334, 14.654], [-0.408, 0.867, 15.143], [-0.934, 5.647, 15.408], [1.763, 4.733, 15.402], [-5.127, 3.427, 15.418], [-2.733, 2.055, 15.339], [-2.914, 6.876, 15.708], [-1.097, 8.325, 16.206], [-0.662, 3.274, 16.529], [-3.684, 9.819, 16.609], [1.246, 7.176, 16.532], [-5.779, 5.97, 16.758], [-3.148, 4.634, 16.878], [-1.334, 1.222, 17.845], [0.488, 5.149, 17.866], [-4.806, 2.842, 17.962], [-2.761, 6.983, 18.006], [-6.854, 4.11, 18.898], [-5.032, 7.864, 18.866], [2.444, 6.58, 19.032], [0.36, 2.812, 19.096], [-2.866, 9.253, 19.378], [-4.522, 5.278, 19.161], [-0.114, 7.93, 19.168], [-2.092, 3.932, 19.385], [-5.081, 3.161, 20.56], [-3.304, 7.031, 20.631], [-1.045, 1.039, 20.502], [0.88, 5.004, 20.473], [-3.008, 2.175, 21.789], [-1.205, 5.913, 21.678], [-1.452, 8.527, 21.646], [-3.56, 4.78, 21.876], [1.043, 7.268, 21.757], [-0.672, 3.322, 21.786], [-4.071, 9.782, 22.084], [-5.996, 5.943, 21.831], [-1.05, 1.03, 23.109], [0.764, 5.042, 23.162], [-5.051, 2.971, 23.198], [-2.995, 7.076, 23.261]]}}, {"contact_face": "(0001)", "contact_strains_percent": [4.9, 1.0], "area_angstrom2": 74.0, "formula": "Rh59Si83Y13", "electron_barrier_eV": 0.54, "hole_barrier_eV": 0.58, "interface_energy_J_per_m2": -2.87, "rough_electron_barriers_at_the_semiconductors_upper_and_lower_faces_from_the_field_in_its_middle_eV": [0.38, 0.7], "depth_of_the_deepest_atom_whose_bonding_differs_from_the_bulks_angstrom": 6.8, "k_mesh": [6, 2, 1], "largest_force_eV_per_angstrom": 0.075, "relaxation_settled": true, "thickest_mixed_layer_angstrom": 4.4, "contact_atoms": 72, "contact_atoms_over_3.6_angstrom_from_the_semiconductors": 31, "structure_from_the_learned_potential": {"lattice_angstrom": [[3.846, 3.846, 0.0], [-11.539, 7.693, 0.0], [0.801, 1.973, 36.778]], "species": ["Y", "Y", "Y", "Si", "Si", "Rh", "Rh", "Rh", "Rh", "Rh", "Si", "Rh", "Si", "Si", "Si", "Si", "Rh", "Rh", "Rh", "Rh", "Rh", "Si", "Rh", "Y", "Si", "Si", "Si", "Si", "Si", "Si", "Si", "Si", "Si", "Si", "Si", "Si", "Si", "Si", "Si", "Si", "Si", "Si", "Si", "Si", "Si", "Si", "Si", "Si", "Si", "Si", "Si", "Si", "Si", "Si", "Si", "Si", "Si", "Si", "Si", "Si", "Si", "Si", "Si", "Si", "Si", "Si", "Si", "Si", "Si", "Si", "Si", "Si", "Si", "Si", "Si", "Si", "Si", "Si", "Si", "Si", "Si", "Si", "Si", "Si", "Si", "Si", "Si", "Si", "Si", "Rh", "Si", "Rh", "Si", "Si", "Rh", "Si", "Rh", "Si", "Si", "Rh", "Rh", "Rh", "Rh", "Si", "Si", "Si", "Si", "Y", "Y", "Y", "Rh", "Rh", "Rh", "Rh", "Rh", "Rh", "Rh", "Rh", "Rh", "Y", "Y", "Y", "Rh", "Rh", "Rh", "Rh", "Rh", "Rh", "Rh", "Rh", "Rh", "Rh", "Rh", "Rh", "Rh", "Rh", "Rh", "Y", "Y", "Y", "Rh", "Rh", "Rh", "Rh", "Rh", "Rh", "Rh", "Rh", "Rh", "Rh", "Rh", "Rh", "Rh", "Rh", "Rh"], "cartesian_positions_angstrom": [[-0.784, 1.01, -14.312], [-1.932, 6.417, -14.097], [-7.146, 7.279, -13.904], [-9.377, 9.708, -13.932], [-6.242, 10.095, -13.511], [-2.36, 3.532, -13.563], [0.428, 3.362, -13.032], [-4.7, 5.462, -13.297], [-4.23, 8.285, -13.178], [-9.986, 8.244, -12.204], [0.619, 5.553, -12.605], [3.108, 2.905, -12.074], [-6.254, 4.758, -11.745], [-1.856, 4.385, -11.526], [-5.23, 7.058, -11.457], [1.085, 2.486, -10.772], [-6.137, 9.228, -11.211], [-2.994, 6.382, -11.2], [-4.138, 3.568, -11.254], [-1.252, 2.148, -11.12], [-7.326, 6.48, -10.497], [-8.292, 8.68, -10.571], [0.187, 4.668, -10.444], [-7.573, 11.496, -9.589], [-3.737, 5.058, -9.407], [-1.363, 6.252, -9.377], [-5.256, 9.58, -9.006], [-5.878, 5.865, -8.748], [-2.147, 1.926, -8.962], [-9.491, 9.564, -8.611], [-2.149, 3.931, -7.712], [-1.922, 7.696, -7.51], [-5.655, 7.789, -7.477], [1.904, 3.908, -7.418], [-9.536, 7.56, -7.402], [3.863, 3.836, -6.091], [-3.803, 7.663, -6.1], [-7.595, 7.713, -6.115], [-0.138, 3.874, -6.215], [-3.878, 3.855, -6.113], [0.0, 1.923, -4.76], [-7.693, 5.77, -4.76], [-7.693, 9.616, -4.76], [0.0, 5.77, -4.76], [-3.846, 5.77, -4.76], [-5.77, 9.616, -3.4], [-1.923, 5.77, -3.4], [-5.77, 5.77, -3.4], [1.923, 1.923, -3.4], [-1.923, 1.923, -3.4], [-9.616, 7.693, -2.04], [-1.923, 7.693, -2.04], [-5.77, 7.693, -2.04], [1.923, 3.846, -2.04], [-1.923, 3.846, -2.04], [-3.846, 7.693, -0.68], [0.0, 3.846, -0.68], [-3.846, 3.846, -0.68], [-7.693, 7.693, -0.68], [3.846, 3.846, -0.68], [-7.693, 5.77, 0.68], [0.0, 5.77, 0.68], [-3.846, 5.77, 0.68], [-7.693, 9.616, 0.68], [0.0, 1.923, 0.68], [-1.923, 5.77, 2.04], [1.923, 1.923, 2.04], [-1.923, 1.923, 2.04], [-5.77, 5.77, 2.04], [-5.77, 9.616, 2.04], [-1.923, 7.693, 3.4], [1.923, 3.846, 3.4], [-1.923, 3.846, 3.4], [-5.77, 7.693, 3.4], [-9.616, 7.693, 3.4], [0.0, 3.846, 4.76], [-7.693, 7.693, 4.76], [3.846, 3.846, 4.76], [-3.846, 3.846, 4.76], [-3.846, 7.693, 4.76], [-0.879, 5.717, 6.068], [-7.435, 9.671, 6.215], [-0.443, 1.869, 6.098], [-3.324, 5.87, 6.194], [-7.617, 5.771, 5.999], [-1.6, 3.722, 7.286], [1.419, 4.553, 6.708], [-2.13, 9.164, 7.506], [-5.428, 9.731, 7.618], [-4.051, 3.836, 7.176], [-5.907, 7.643, 8.721], [-0.873, 1.725, 8.463], [-8.399, 9.683, 8.375], [1.055, 3.073, 8.585], [-0.023, 5.245, 8.496], [-1.98, 6.915, 8.691], [-4.147, 5.994, 8.775], [-2.825, 3.606, 9.304], [-6.918, 11.66, 9.092], [-3.647, 8.644, 9.381], [-8.353, 7.496, 9.237], [2.685, 3.461, 10.389], [-2.056, 5.371, 10.538], [-6.98, 6.485, 10.939], [0.792, 5.536, 10.782], [-4.09, 6.928, 10.996], [-9.298, 8.836, 11.005], [-1.099, 8.034, 11.521], [-6.313, 9.46, 11.264], [-0.252, 2.84, 11.313], [-3.782, 8.707, 12.543], [-8.242, 7.496, 12.657], [-0.566, 5.516, 12.735], [-7.047, 11.923, 12.588], [-2.477, 3.586, 12.987], [1.936, 4.816, 12.708], [-3.105, 6.126, 12.985], [-5.681, 6.79, 12.865], [-8.949, 10.023, 13.016], [0.135, 2.924, 15.03], [-6.563, 9.223, 15.058], [-1.087, 8.195, 15.142], [0.881, 5.715, 14.915], [-9.562, 8.224, 14.849], [-4.09, 7.529, 14.881], [3.167, 4.05, 14.922], [-7.445, 6.208, 14.842], [-1.738, 5.191, 14.956], [-0.57, 5.511, 17.231], [-6.965, 11.886, 17.164], [-5.705, 6.777, 16.821], [-8.977, 9.979, 16.819], [-3.764, 8.743, 17.155], [-2.46, 3.58, 16.817], [2.015, 4.863, 17.16], [-8.254, 7.444, 16.992], [-3.136, 6.175, 16.917], [0.119, 2.933, 18.818], [-6.092, 9.443, 19.058], [-1.45, 8.004, 18.934], [1.036, 6.306, 19.106], [-9.097, 8.646, 19.145], [-4.348, 7.028, 19.1], [3.034, 3.448, 19.127], [-6.977, 6.617, 19.129], [-2.361, 4.928, 19.109], [-0.594, 5.433, 20.854], [-6.944, 11.837, 21.172], [-5.642, 6.933, 21.351], [-8.912, 9.892, 21.467], [-3.69, 8.746, 21.117], [-2.578, 3.56, 21.476], [1.941, 4.836, 20.966], [-8.241, 7.372, 21.28], [-3.06, 6.238, 21.21]]}, "structure_relaxed_in_r2scan": {"lattice_angstrom": [[3.846, 3.846, 0.0], [-11.539, 7.693, 0.0], [0.719, 1.984, 36.757]], "species": ["Y", "Y", "Y", "Si", "Si", "Rh", "Rh", "Rh", "Rh", "Rh", "Si", "Rh", "Si", "Si", "Si", "Si", "Rh", "Rh", "Rh", "Rh", "Rh", "Si", "Rh", "Y", "Si", "Si", "Si", "Si", "Si", "Si", "Si", "Si", "Si", "Si", "Si", "Si", "Si", "Si", "Si", "Si", "Si", "Si", "Si", "Si", "Si", "Si", "Si", "Si", "Si", "Si", "Si", "Si", "Si", "Si", "Si", "Si", "Si", "Si", "Si", "Si", "Si", "Si", "Si", "Si", "Si", "Si", "Si", "Si", "Si", "Si", "Si", "Si", "Si", "Si", "Si", "Si", "Si", "Si", "Si", "Si", "Si", "Si", "Si", "Si", "Si", "Si", "Si", "Si", "Si", "Rh", "Si", "Rh", "Si", "Si", "Rh", "Si", "Rh", "Si", "Si", "Rh", "Rh", "Rh", "Rh", "Si", "Si", "Si", "Si", "Y", "Y", "Y", "Rh", "Rh", "Rh", "Rh", "Rh", "Rh", "Rh", "Rh", "Rh", "Y", "Y", "Y", "Rh", "Rh", "Rh", "Rh", "Rh", "Rh", "Rh", "Rh", "Rh", "Rh", "Rh", "Rh", "Rh", "Rh", "Rh", "Y", "Y", "Y", "Rh", "Rh", "Rh", "Rh", "Rh", "Rh", "Rh", "Rh", "Rh", "Rh", "Rh", "Rh", "Rh", "Rh", "Rh"], "cartesian_positions_angstrom": [[-0.745, 0.995, -14.309], [-1.834, 6.375, -14.049], [-7.126, 7.243, -13.849], [-9.322, 9.699, -13.917], [-6.291, 10.094, -13.521], [-2.478, 3.493, -13.535], [0.362, 3.365, -13.076], [-4.608, 5.43, -13.276], [-4.199, 8.282, -13.136], [-9.976, 8.243, -12.224], [0.714, 5.481, -12.522], [2.982, 2.974, -12.001], [-6.175, 4.736, -11.768], [-1.885, 4.388, -11.54], [-5.209, 7.07, -11.417], [1.012, 2.416, -10.766], [-6.17, 9.241, -11.266], [-2.969, 6.406, -11.177], [-4.14, 3.482, -11.14], [-1.291, 2.144, -11.059], [-7.332, 6.448, -10.549], [-8.279, 8.658, -10.586], [0.157, 4.607, -10.407], [-7.567, 11.444, -9.539], [-3.819, 5.082, -9.444], [-1.457, 6.128, -9.258], [-5.237, 9.56, -9.048], [-5.96, 5.853, -8.731], [-2.196, 1.933, -8.942], [-9.494, 9.542, -8.624], [-2.094, 3.959, -7.71], [-1.943, 7.699, -7.483], [-5.655, 7.783, -7.493], [1.904, 3.902, -7.414], [-9.521, 7.523, -7.41], [3.874, 3.836, -6.093], [-3.818, 7.661, -6.086], [-7.583, 7.716, -6.117], [-0.132, 3.858, -6.195], [-3.866, 3.874, -6.127], [0.0, 1.923, -4.76], [-7.693, 5.77, -4.76], [-7.693, 9.616, -4.76], [0.0, 5.77, -4.76], [-3.846, 5.77, -4.76], [-5.77, 9.616, -3.4], [-1.923, 5.77, -3.4], [-5.77, 5.77, -3.4], [1.923, 1.923, -3.4], [-1.923, 1.923, -3.4], [-9.616, 7.693, -2.04], [-1.923, 7.693, -2.04], [-5.77, 7.693, -2.04], [1.923, 3.846, -2.04], [-1.923, 3.846, -2.04], [-3.846, 7.693, -0.68], [0.0, 3.846, -0.68], [-3.846, 3.846, -0.68], [-7.693, 7.693, -0.68], [3.846, 3.846, -0.68], [-7.693, 5.77, 0.68], [0.0, 5.77, 0.68], [-3.846, 5.77, 0.68], [-7.693, 9.616, 0.68], [0.0, 1.923, 0.68], [-1.923, 5.77, 2.04], [1.923, 1.923, 2.04], [-1.923, 1.923, 2.04], [-5.77, 5.77, 2.04], [-5.77, 9.616, 2.04], [-1.923, 7.693, 3.4], [1.923, 3.846, 3.4], [-1.923, 3.846, 3.4], [-5.77, 7.693, 3.4], [-9.616, 7.693, 3.4], [0.0, 3.846, 4.76], [-7.693, 7.693, 4.76], [3.846, 3.846, 4.76], [-3.846, 3.846, 4.76], [-3.846, 7.693, 4.76], [-0.886, 5.742, 6.022], [-7.418, 9.665, 6.206], [-0.45, 1.846, 6.134], [-3.288, 5.873, 6.169], [-7.555, 5.772, 6.011], [-1.584, 3.703, 7.244], [1.41, 4.508, 6.713], [-2.126, 9.112, 7.587], [-5.417, 9.689, 7.561], [-4.006, 3.853, 7.174], [-5.97, 7.61, 8.702], [-0.935, 1.709, 8.509], [-8.513, 9.682, 8.306], [0.999, 3.058, 8.622], [-0.058, 5.204, 8.434], [-2.025, 6.838, 8.552], [-4.176, 5.992, 8.829], [-2.801, 3.654, 9.316], [-6.96, 11.647, 9.043], [-3.785, 8.651, 9.354], [-8.431, 7.494, 9.143], [2.745, 3.341, 10.405], [-2.012, 5.465, 10.522], [-7.161, 6.531, 10.947], [0.623, 5.658, 10.774], [-4.116, 6.978, 10.99], [-9.313, 8.734, 11.041], [-1.115, 8.095, 11.482], [-6.332, 9.454, 11.282], [-0.273, 2.864, 11.346], [-3.79, 8.722, 12.56], [-8.308, 7.48, 12.805], [-0.618, 5.515, 12.803], [-7.103, 11.923, 12.583], [-2.529, 3.588, 13.019], [1.859, 4.802, 12.593], [-3.152, 6.13, 12.942], [-5.727, 6.836, 12.792], [-8.992, 10.017, 13.027], [0.023, 2.975, 15.097], [-6.508, 9.249, 15.105], [-1.12, 8.169, 15.17], [0.913, 5.674, 14.901], [-9.704, 8.298, 14.882], [-4.086, 7.455, 14.908], [3.071, 4.079, 14.908], [-7.357, 6.151, 14.858], [-1.87, 5.272, 14.969], [-0.592, 5.524, 17.174], [-7.007, 11.877, 17.184], [-5.727, 6.805, 16.867], [-9.007, 9.99, 16.809], [-3.776, 8.756, 17.136], [-2.538, 3.593, 16.81], [1.97, 4.877, 17.184], [-8.283, 7.445, 16.919], [-3.176, 6.166, 17.048], [0.084, 2.896, 18.832], [-6.161, 9.463, 19.019], [-1.416, 8.078, 18.963], [0.966, 6.286, 19.087], [-9.093, 8.61, 19.129], [-4.418, 7.17, 19.125], [2.978, 3.445, 19.121], [-7.072, 6.619, 19.143], [-2.218, 4.858, 19.117], [-0.601, 5.534, 20.961], [-6.972, 11.808, 21.157], [-5.677, 6.881, 21.35], [-8.961, 9.878, 21.474], [-3.745, 8.754, 21.174], [-2.573, 3.573, 21.413], [1.908, 4.828, 20.951], [-8.261, 7.367, 21.305], [-3.094, 6.244, 21.117]]}}], "notes_on_the_results": {"notes": ["in all of its cells the two crystals have mixed, so the interface isn't abrupt: the barrier there is that of the mixed layer found, and not of the contact's own crystal and face, and the interface energy includes the heat of that reaction, as far as this thin cell and short search let it go", "the search could add or remove atoms at the chemical potentials given, as if from a reservoir, and the interface energy includes what that gained; had the two crystals been their only source, with pure elements left over, the same cells would give −2.90 J/m², or less if those elements reacted in turn"]}, "run_times": ["structure search with the learned potential PET-MAD, 5 runs (155 to 195 atoms): 744 to 1,093 s each on 16 vCPUs (AMD EPYC).", "r²SCAN relaxation in our DFT code, 4 runs (155 to 195 atoms): 271 to 721 s each on 16 vCPUs (AMD EPYC, Intel Xeon).", "r²SCAN single point in our DFT code (195 atoms): 931 s on 60 vCPUs (Intel Xeon).", "r²SCAN single point in our DFT code, 3 runs (155 to 194 atoms): 232 to 303 s each on 16 vCPUs (AMD EPYC, Intel Xeon)."]}